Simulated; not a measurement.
{"formula": "HfZrO4", "space_group": "Cmmm", "property": "Seebeck coefficient against doping and temperature", "of": {"carriers": "electrons"}, "method": {"name": "Boltzmann equation at a constant relaxation time, on r²SCAN's bands with spin–orbit coupling", "program": "The DFT code and BoltzTraP2 26.3.1", "known_error": "In our only tests with gaps over 1 eV in r²SCAN, on three oxides and TiCoSb, whose gaps reach 2.2 eV, it fell short of all 14 measured coefficients, typically by a third."}, "notes": ["BoltzTraP2 interpolated the bands from 361 k-points that symmetry leaves distinct, and misses further points near the edges by about 1 meV.", "Each mass is that of one parabolic band with as many electrons and the same conductivity or Seebeck coefficient.", "While one sign of carrier conducts, the coefficient depends on how the relaxation time changes with energy, and not on its length. The second set of values has scattering in proportion to the density of states, which in doped crystals missed measurements by more, nearly always falling short, and sometimes had the wrong sign.", "Doping only moves the Fermi level in the static crystal's bands, which is crude at 10²¹ per cm³. Phonon drag and polarons are left out, and whether the crystal can be so doped or so heated isn't calculated.", "The remaining notes are on the crystal's structure and ground state.", "The gap in r²SCAN is typically 20 to 30% too narrow, by our tests."], "caution": "Some of these results are doubtful; see the notes after them.", "values": {"net_doping_per_cm3": [1e+18, 1e+19, 1e+20, 1e+21], "seebeck_coefficient_microvolt_per_K": {"300 K": [-611, -413, -222, -71], "600 K": [-703, -505, -309, -137], "900 K": [-766, -567, -371, -190]}, "seebeck_coefficient_with_scattering_by_density_of_states_microvolt_per_K": {"300 K": [-552, -356, -176, -34], "600 K": [-646, -448, -253, -78], "900 K": [-697, -498, -302, -118]}, "seebeck_coefficient_by_axis_microvolt_per_K": {"a": {"300 K": [-610, -412, -220, -60], "600 K": [-689, -491, -294, -115], "900 K": [-741, -543, -346, -162]}, "b": {"300 K": [-588, -392, -219, -200], "600 K": [-840, -643, -451, -256], "900 K": [-888, -689, -490, -282]}, "c": {"300 K": [-613, -416, -224, -71], "600 K": [-705, -507, -311, -138], "900 K": [-768, -570, -373, -192]}}, "conductivity_over_relaxation_time_1e18_per_ohm_m_s": {"300 K": [0.029, 0.29, 2.8, 26], "600 K": [0.027, 0.27, 2.6, 24], "900 K": [0.024, 0.24, 2.4, 23]}, "conductivity_over_relaxation_time_by_axis_1e18_per_ohm_m_s": {"a": {"300 K": [0.046, 0.46, 4.5, 38], "600 K": [0.04, 0.4, 3.9, 33], "900 K": [0.033, 0.33, 3.3, 29]}, "b": {"300 K": [0.0022, 0.022, 0.19, 3.3], "600 K": [0.0034, 0.035, 0.36, 6.0], "900 K": [0.006, 0.06, 0.61, 7.9]}, "c": {"300 K": [0.039, 0.39, 3.8, 36], "600 K": [0.036, 0.36, 3.6, 34], "900 K": [0.033, 0.33, 3.3, 31]}}, "fermi_level_above_the_conduction_band_bottom_eV": {"300 K": [-0.12, -0.06, 0.01, 0.14], "600 K": [-0.29, -0.17, -0.05, 0.12], "900 K": [-0.49, -0.31, -0.13, 0.08]}, "conductivity_mass_in_electron_masses": {"300 K": [0.97, 0.98, 0.99, 1.1], "600 K": [1.1, 1.1, 1.1, 1.2], "900 K": [1.2, 1.2, 1.2, 1.2]}, "seebeck_mass_in_electron_masses": {"300 K": [2.5, 2.5, 2.5, 2.4], "600 K": [2.5, 2.5, 2.5, 2.7], "900 K": [2.7, 2.7, 2.8, 2.9]}, "highest_power_factor_over_relaxation_time_1e10_W_per_m_K2_s": {"300 K": 16, "600 K": 46, "900 K": 81}, "doping_at_that_power_factor_per_cm3": {"300 K": 3e+20, "600 K": 1e+21, "900 K": 1e+21}, "seebeck_coefficient_at_that_power_factor_microvolt_per_K": {"300 K": -149, "600 K": -137, "900 K": -190}, "gap_of_these_bands_eV": 4.2}, "structure": {"cell": {"a": 6.856, "b": 6.871, "c": 3.239}, "sites": [["Hf", "2a", 0, 0, 0], ["Zr", "2c", 0.5, 0, 0.5], ["O", "4g", 0.3043, 0, 0], ["O", "4j", 0, 0.1935, 0.5]], "relaxed_in": "r²SCAN", "starting_structure": "a calculated one from the Materials Project"}, "ground_state": {"method": "r²SCAN", "program": "dft", "energy_above_hull_meV_per_atom": 52, "magnetic_order": "none"}, "notes_on_the_results": {"notes": ["The bands have a gap of 4.20 eV, against a gap of 4.20 eV without spin–orbit coupling.", "Within 0.3 eV of their bottom, the conduction bands have minima at Γ (one valley), at the zone-boundary point k = (0, 1, 0) (one valley), at the zone-boundary point k = (0.5, 0.5, 0.5) (2 valleys, 0.13 eV higher) and at the zone-boundary point k = (0.5, 0.5, 0.5) (2 valleys, 0.26 eV higher). Here k is in the reciprocal axes of the conventional cell. Valleys with a barrier of under 15 meV between them count as one.", "The values without an axis are for grains of all orientations side by side. It can conduct under 5% as well along b as it does at best, so the coefficient there is of little use.", "The highest power factor is sought among the dopings of 10¹⁷ to 10²¹ per cm³ that give the coefficient the carriers' own sign, and leave the Fermi level within 0.5 eV of the gap. At 600 and 900 K it is still rising at one of those limits.", "The remaining notes are on the crystal's structure and ground state.", "Another structure of this formula, one from the Materials Project in space group I4_1md, lies 15 meV per atom below the crystal."]}, "run_times": {"this_property": ["r²SCAN+SOC single point with band energies, 3 runs (6 atoms, 128 k-points): from 11 s (bands at 97 k-points) to 20 s (bands at 222 k-points) on 16 vCPUs (AMD EPYC), summing to 48 s.", "BoltzTraP2, band interpolation and Boltzmann transport (6 atoms, 8 bands, 361 irreducible k-points): 12 s on 4 vCPUs (AMD EPYC).", "BoltzTraP2, band interpolation and search for valleys (6 atoms, 8 bands, 361 irreducible k-points): 6 s on 4 vCPUs (AMD EPYC).", "Together these used 14 vCPU-minutes."]}}